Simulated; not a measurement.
{"formula": "Ti3Ru2Ag", "space_group": "P4/mmm", "property": "relaxed structure and formation energy", "method": {"name": "r²SCAN", "program": "dft", "known_error": "On alloys and other crystals with few anions or none in our tests, it missed measured formation enthalpies by 0.05 eV per atom and volumes by 1.5% on average. Its competing phases and elements may have used any of our builds. Put on one zero, their energies agreed within 0.13 meV per atom in nine of ten, but about one magnetic run in fifty ended in another state."}, "notes": ["A learned potential took the relaxation's first steps, and DFT finished it. No distortion of lower symmetry was looked for, except any that an order of spins or orbitals brings, so the crystal may be unstable against one.", "The hull is built from a list of measured and predicted phases of these elements, in the same method. Most of those were relaxed by a learned potential and then loosely by DFT, which in a few left the potential's cell as it was.", "In our tests the cohesive energies of 22 transition metals missed by 0.4 eV per atom on average, and a compound carries its elements' errors in proportion.", "The states at the Fermi level are averaged over about 0.1 eV.", "A label such as Ti1 counts that element's sites, in the structure's order.", "The formation energy is relative to ω-Ti (lower in r²SCAN than its usual form), hcp Ru and fcc Ag.", "Our list of phases has no other structure of this formula, so none was compared."], "values": {"formation_energy_eV_per_atom": -0.484, "energy_above_hull_meV_per_atom": 93, "cohesive_energy_eV_per_atom": 5.4, "band_gap_eV": 0.0, "states_at_fermi_level_per_eV_per_atom": 0.7, "unenhanced_sommerfeld_coefficient_mJ_per_K2_per_mol_of_atoms": 1.64, "density_g_per_cm3": 8.16, "volume_Å3_per_atom": 15.38, "magnetic_order": "none", "dimensions_of_bonding": 3, "is_polar": false, "nearest_neighbours_Å": {"Ti–Ru": 2.63, "Ti–Ag": 2.87}, "neighbours": {"Ti1": "8 Ru at 2.67 Å and 6 Ti (4 at 3.05 and 2 at 3.06 Å)", "Ti2": "4 Ru at 2.63 Å, 4 Ag at 2.87 Å and 5 Ti (4 at 3.05 and 1 at 3.06 Å)", "Ru": "8 Ti (4 at 2.63 and 4 at 2.67 Å) and 5 Ru (4 at 3.05 and 1 at 3.12 Å)", "Ag": "8 Ti at 2.87 Å and 4 Ag at 3.05 Å"}, "shortest_distances_of_other_pairs_Å": {"Ru–Ag": 3.38}, "lowest_mixture_of_other_formulas": [{"formula": "TiRu", "space_group": "Pm-3m", "share_of_atoms": 0.667, "formation_energy_eV_per_atom": -0.839, "structure_is_from": "the Materials Project"}, {"formula": "TiAg", "space_group": "P4/nmm", "share_of_atoms": 0.333, "formation_energy_eV_per_atom": -0.054, "structure_is_from": "the Materials Project"}], "energy_above_that_mixture_meV_per_atom": 93}, "structure": {"cell": {"a": 3.055, "c": 9.892}, "sites": [["Ti", "1a", 0, 0, 0], ["Ti", "2g", 0, 0, 0.3089], ["Ru", "2h", 0.5, 0.5, 0.1579], ["Ag", "1d", 0.5, 0.5, 0.5]], "relaxed_in": "r²SCAN", "before_relaxation": {"source": "a calculated one from the Alexandria database", "space_group": "P4/mmm", "cell": {"a": 3.057, "c": 10.06}, "sites": [["Ti", "1a", 0, 0, 0], ["Ti", "2g", 0, 0, 0.3065], ["Ru", "2h", 0.5, 0.5, 0.1564], ["Ag", "1d", 0.5, 0.5, 0.5]]}}, "notes_on_the_results": {"notes": ["No lower state came from starting with parallel or opposed spins."]}, "run_times": {"relaxation_and_ground_state": ["The learned potential PET-MAD, first guess at the structure, which DFT may not use (6 atoms): 13 s on 4 vCPUs (AMD EPYC).", "r²SCAN single point, 13 runs: from 7 s (6 atoms, 384 k-points, light settings) to 35 s (12 atoms, 192 k-points, spin-polarised, light settings) on 4 vCPUs (Intel Xeon), summing to 4.2 min.", "r²SCAN relaxation (6 atoms, 392 k-points, 6 steps): 24 s on 4 vCPUs (Intel Xeon).", "r²SCAN single point with band energies (6 atoms, 486 k-points, bands at 234 k-points): 16 s on 4 vCPUs (Intel Xeon).", "Together these used 21 vCPU-minutes."]}}